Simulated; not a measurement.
{"material": "amorphous SiO₂/largely crystalline HfO₂ with an oxide layer of 50% Nd and 50% P", "family": "dipole layers between amorphous silica and largely crystalline hafnia", "design": {"dopant": "Nd", "codopant": "P", "share": 50}, "added_cations_1e14_per_cm2": {"Nd": 3.63, "P": 3.63}, "method": "Learned potentials made this structure. NEP89 quenched the two films, and PET-MAD relaxed them, and then, with every mass set to 25 u, melted the middle of the stack at 5000 K, held it at 3200 K for 4.5 ps, cooled it to 1400 K in 9 ps and then to 100 K, and relaxed it. r²SCAN in our DFT code at 500 eV (PAW, Γ point, dipole correction) then relaxed it for up to 12 steps, towards 0.12 eV/Å. Atoms tagged 0 stayed where the potentials put them, and those tagged 2 moved as one body. The undoped stacks' and crystalline oxides' values were calculated beforehand in our DFT code, with the same PAW files. A threshold shift is the vacuum step of a blank, which is the same stack with a layer of HfO₂, less this stack's. The learned potential is poor for open 4f shells, so it melted La in place of Nd, and only the DFT relaxation tells the two apart. There Nd is trivalent, with its 4f electrons held in the core, so their levels are left out of the gap. In trials with P alone, no chain of bonds joined the silica to the hafnia in 3 of 16 cells. The shift of such a cell is that of two separate faces with the oxide between them, and not of a bonded gate stack.", "check_against_measurements": "This method missed its check: for six elements, differences between mean shifts were 0.32 V off, where 0.25 was allowed and predicting no change gives 0.44. That supports a large change's direction, and not its size. The other quantities are unchecked. No measured shift was compared for Nd. No measured shift was compared for P.", "limits": "There is no silicon channel, gate metal or fixed charge, and the layer was put at the interface by hand. The potentials have no explicit long-range electrostatics. PET-MAD's energies favour large dipoles more than r²SCAN's do, so it probably exaggerates differences between layers. The slab's free faces can set its gap. The melt's height is fixed by an assumed volume for each oxide, which the added thickness mostly repeats.", "note": "This is one small glass. Its step scatters from glass to glass by 0.6 to 1.2 V, depending on the layer, so only the mean of many is a prediction. A state's shares are as our DFT code divides it among the atoms, and another division would give other shares.", "caution": "Some of these results are doubtful; see the notes after them.", "zero_of_the_shifts": "The blank only adds HfO₂ to HfO₂, which should shift nothing, yet its vacuum step lies 0.26 ± 0.05 V from that of the stack with no layer, for an unknown cause. So the zero of these shifts is unsure by about that much, and those from the blank were mostly more negative than the measured ones.", "threshold_shift_of_all_cells_V": {"mean": -0.519, "standard_error": 0.081, "cells": 128, "mean_from_the_stack_with_no_layer": -0.254}, "r2SCAN": {"vacuum_step_hafnia_less_silica_eV": 0.46, "slab_gap_eV": 3.418, "highest_filled_state_shares": {"Si": 0.0, "O": 0.95, "Hf": 0.05, "Nd": 0.0, "P": 0.0}, "lowest_empty_state_shares": {"Si": 0.27, "O": 0.68, "Hf": 0.0, "Nd": 0.04, "P": 0.0}, "threshold_shift_V": -2.312, "largest_force_left_eV_per_angstrom": 0.115, "dopants": {"Nd": {"effective_coordination_number": 4.86, "oxygen_bond_angstrom": 2.354, "share_of_its_oxygens_on_Si": 0.41, "share_of_its_oxygens_on_Hf": 0.24}, "P": {"effective_coordination_number": 3.96, "oxygen_bond_angstrom": 1.542, "share_of_its_oxygens_on_Si": 0.0, "share_of_its_oxygens_on_Hf": 0.62}}, "Si_O_Si_bridges": 44, "oxygens_on_one_Si": 7, "O_O_bonds": 0}, "structure_from_the_learned_potentials": {"cell_angstrom": [10.5, 10.5, 30.0], "elements": "Si Si Si O O O O O Si O O O O O O O O O Si O Si O O O Si O O O O O Si O Si O O Si Si O Si Si Si O O O Si O O O Si O O Si O Si Si O O O O O O O O Si O O O Si Si O Si Si Hf O O Hf Hf O Hf O O O O O O Hf O Hf O Hf Hf O O Hf Hf O O O O Hf O O Hf O O O O Hf Hf Hf O Hf O O O O O Hf O O O O O Hf O Hf Hf O Hf O O O Hf O Hf O O O O O Hf O O O O Nd O O O P O O Nd O P O O O O Nd O Nd O O O P O P", "tags": "101000110010010110110100101010110101100011110110011011010001100101011000122122212221121222221212122211121121112211112121112121221111222221211121111111111111111111111111", "positions_angstrom": [[4.413, 7.568, 12.526], [5.356, 6.507, 5.941], [5.538, 1.515, 9.282], [4.18, 5.397, 5.78], [1.628, 4.806, 5.709], [1.114, 8.47, 7.875], [6.016, 0.123, 9.973], [4.756, 2.328, 10.432], [8.049, 5.33, 6.153], [6.78, 2.412, 8.606], [0.366, 2.471, 13.107], [6.089, 2.103, 6.089], [2.906, 4.525, 8.004], [2.941, 2.608, 12.371], [0.042, 10.028, 6.076], [8.737, 3.71, 12.088], [5.541, 6.433, 12.029], [6.75, 5.894, 5.348], [3.027, 5.57, 9.23], [4.084, 7.348, 14.078], [1.043, 8.726, 6.283], [5.598, 8.052, 9.766], [2.514, 9.02, 5.724], [9.442, 9.755, 8.409], [10.427, 1.788, 9.592], [4.476, 9.098, 7.627], [10.121, 0.434, 10.487], [7.927, 3.803, 6.661], [1.573, 0.408, 12.161], [8.487, 1.21, 6.858], [8.367, 3.894, 10.541], [9.124, 5.123, 9.85], [0.017, 8.71, 9.033], [0.272, 6.78, 12.233], [3.513, 2.834, 6.067], [1.503, 2.057, 12.013], [9.386, 3.222, 13.511], [0.571, 7.324, 5.623], [4.574, 1.642, 6.44], [4.758, 7.742, 8.461], [4.535, 2.447, 12.049], [1.113, 2.481, 10.472], [7.544, 8.878, 11.365], [5.238, 1.273, 12.822], [0.358, 5.767, 6.062], [9.046, 2.635, 9.713], [9.994, 9.471, 12.822], [5.62, 6.753, 7.524], [9.351, 6.058, 8.587], [1.679, 5.867, 10.131], [8.585, 1.949, 14.148], [4.083, 9.208, 6.046], [4.264, 5.114, 10.165], [1.482, 7.001, 11.282], [9.804, 0.37, 7.28], [9.624, 7.437, 9.373], [4.896, 7.964, 5.322], [0.142, 5.61, 7.682], [4.504, 1.344, 8.045], [4.998, 9.01, 12.049], [2.952, 7.407, 11.771], [0.369, 1.413, 7.985], [4.37, 0.25, 5.623], [5.447, 4.984, 11.263], [9.456, 5.36, 5.326], [0.892, 8.758, 10.524], [3.315, 7.041, 8.628], [0.348, 10.002, 11.595], [6.093, 9.212, 10.812], [8.207, 6.273, 7.473], [3.06, 4.377, 6.381], [7.349, 2.369, 7.07], [6.621, 7.723, 19.054], [9.968, 5.255, 24.622], [6.471, 8.062, 24.677], [8.271, 10.229, 20.562], [1.221, 9.213, 24.246], [9.97, 0.005, 24.623], [8.218, 3.962, 24.251], [5.61, 2.63, 15.586], [1.22, 7.743, 22.856], [1.218, 5.218, 22.664], [2.968, 5.255, 24.617], [10.148, 9.09, 20.782], [1.99, 5.935, 15.849], [2.97, 1.379, 23.147], [6.584, 1.113, 21.067], [8.221, 9.212, 24.25], [6.466, 2.812, 24.678], [6.468, 1.376, 23.153], [1.219, 3.963, 24.246], [8.217, 2.491, 22.864], [6.524, 6.475, 20.858], [2.97, 6.629, 23.148], [8.147, 5.141, 20.558], [4.728, 10.468, 22.665], [8.304, 8.822, 19.116], [2.97, 8.065, 24.673], [4.725, 5.219, 22.666], [4.72, 3.962, 24.248], [3.537, 3.822, 19.855], [3.142, 6.481, 21.011], [1.227, 10.476, 20.553], [8.22, 7.742, 22.862], [6.778, 8.33, 14.292], [9.927, 1.095, 20.903], [8.218, 5.216, 22.667], [3.717, 6.616, 15.853], [9.957, 7.559, 19.452], [3.158, 2.17, 18.915], [4.722, 7.743, 22.859], [9.967, 1.376, 23.15], [3.012, 1.126, 20.954], [9.749, 6.317, 21.019], [6.888, 7.846, 16.843], [6.038, 3.576, 17.854], [8.218, 10.466, 22.668], [6.713, 2.442, 19.456], [6.469, 5.253, 24.625], [1.235, 1.588, 19.165], [6.825, 4.453, 10.553], [10.151, 0.224, 17.378], [1.218, 10.468, 22.664], [9.853, 2.062, 18.62], [9.972, 8.064, 24.674], [4.777, 10.328, 20.55], [4.723, 9.213, 24.248], [1.217, 2.492, 22.856], [2.854, 7.498, 19.319], [1.176, 9.251, 18.698], [8.068, 1.024, 18.91], [3.014, 9.164, 20.446], [6.471, 6.626, 23.151], [4.72, 2.493, 22.858], [9.968, 6.628, 23.149], [6.47, 0.003, 24.626], [2.971, 0.005, 24.616], [6.361, 3.96, 20.694], [2.967, 2.815, 24.672], [4.982, 1.377, 19.199], [4.69, 5.224, 20.545], [4.694, 6.563, 18.923], [9.97, 2.814, 24.675], [6.384, 9.092, 20.638], [8.26, 6.307, 18.881], [10.309, 5.498, 16.378], [8.666, 3.445, 19.597], [4.917, 9.963, 16.07], [10.078, 8.084, 17.325], [0.426, 9.366, 17.322], [8.753, 7.211, 15.175], [8.261, 9.7, 15.617], [8.54, 7.374, 12.727], [3.671, 3.047, 17.138], [5.053, 3.542, 16.658], [4.876, 4.999, 16.138], [3.434, 8.225, 17.172], [10.186, 3.285, 17.187], [3.178, 0.21, 17.753], [6.344, 0.639, 14.611], [1.174, 6.597, 18.887], [10.202, 0.371, 14.847], [5.099, 3.929, 12.426], [5.094, 9.307, 18.549], [1.186, 9.437, 16.005], [4.161, 9.651, 17.326], [9.613, 4.495, 14.417], [7.65, 8.24, 15.57]]}, "structure_after_r2SCAN": {"cell_angstrom": [10.5, 10.5, 30.0], "elements": "Si Si Si O O O O O Si O O O O O O O O O Si O Si O O O Si O O O O O Si O Si O O Si Si O Si Si Si O O O Si O O O Si O O Si O Si Si O O O O O O O O Si O O O Si Si O Si Si Hf O O Hf Hf O Hf O O O O O O Hf O Hf O Hf Hf O O Hf Hf O O O O Hf O O Hf O O O O Hf Hf Hf O Hf O O O O O Hf O O O O O Hf O Hf Hf O Hf O O O Hf O Hf O O O O O Hf O O O O Nd O O O P O O Nd O P O O O O Nd O Nd O O O P O P", "tags": "101000110010010110110100101010110101100011110110011011010001100101011000122122212221121222221212122211121121112211112121112121221111222221211121111111111111111111111111", "positions_angstrom": [[4.59, 7.647, 12.442], [5.356, 6.507, 5.941], [5.565, 1.502, 9.266], [4.18, 5.397, 5.78], [1.628, 4.806, 5.709], [1.114, 8.47, 7.875], [6.121, 0.117, 9.882], [4.809, 2.317, 10.415], [8.049, 5.33, 6.153], [6.78, 2.412, 8.606], [0.572, 2.601, 13.049], [6.089, 2.103, 6.089], [2.906, 4.525, 8.004], [3.105, 2.525, 12.369], [0.042, 10.028, 6.076], [8.848, 3.725, 12.096], [5.666, 6.471, 11.945], [6.75, 5.894, 5.348], [3.087, 5.557, 9.233], [4.36, 7.513, 14.004], [1.043, 8.726, 6.283], [5.65, 8.056, 9.718], [2.514, 9.02, 5.724], [9.442, 9.755, 8.409], [10.491, 1.816, 9.583], [4.476, 9.098, 7.627], [10.168, 0.476, 10.47], [7.927, 3.803, 6.661], [1.62, 0.433, 12.139], [8.487, 1.21, 6.858], [8.447, 3.902, 10.562], [9.185, 5.139, 9.863], [0.017, 8.71, 9.033], [0.443, 6.842, 12.274], [3.513, 2.834, 6.067], [1.652, 2.084, 11.954], [9.63, 3.386, 13.507], [0.571, 7.324, 5.623], [4.574, 1.642, 6.44], [4.758, 7.742, 8.461], [4.701, 2.452, 12.042], [1.232, 2.48, 10.413], [7.708, 8.843, 11.19], [5.549, 1.343, 12.754], [0.358, 5.767, 6.062], [9.117, 2.666, 9.701], [10.064, 9.509, 12.775], [5.62, 6.753, 7.524], [9.351, 6.058, 8.587], [1.775, 5.827, 10.185], [8.918, 2.114, 14.225], [4.083, 9.208, 6.046], [4.374, 5.124, 10.097], [1.639, 6.99, 11.311], [9.804, 0.37, 7.28], [9.637, 7.435, 9.365], [4.896, 7.964, 5.322], [0.142, 5.61, 7.682], [4.504, 1.344, 8.045], [5.165, 9.076, 11.956], [3.107, 7.465, 11.715], [0.369, 1.413, 7.985], [4.37, 0.25, 5.623], [5.538, 5.01, 11.224], [9.456, 5.36, 5.326], [0.929, 8.796, 10.481], [3.315, 7.041, 8.628], [0.408, 10.026, 11.542], [6.246, 9.215, 10.718], [8.207, 6.273, 7.473], [3.06, 4.377, 6.381], [7.349, 2.369, 7.07], [7.232, 8.054, 18.869], [10.621, 5.622, 24.393], [7.124, 8.428, 24.448], [8.9, 10.578, 20.334], [1.875, 9.58, 24.017], [10.623, 0.372, 24.394], [8.872, 4.329, 24.022], [6.176, 2.964, 15.286], [1.873, 8.11, 22.627], [1.871, 5.585, 22.435], [3.622, 5.622, 24.388], [10.781, 9.455, 20.547], [2.44, 6.137, 15.79], [3.623, 1.746, 22.918], [7.23, 1.477, 20.834], [8.875, 9.579, 24.021], [7.12, 3.179, 24.449], [7.122, 1.743, 22.924], [1.872, 4.33, 24.016], [8.87, 2.858, 22.635], [7.168, 6.828, 20.623], [3.624, 6.996, 22.918], [8.798, 5.488, 20.333], [5.381, 10.835, 22.436], [8.913, 9.157, 18.89], [3.624, 8.432, 24.444], [5.378, 5.586, 22.437], [5.373, 4.329, 24.019], [4.181, 4.188, 19.589], [3.797, 6.831, 20.807], [1.856, 10.838, 20.328], [8.874, 8.109, 22.632], [7.175, 8.516, 14.162], [10.557, 1.46, 20.659], [8.872, 5.582, 22.438], [4.155, 6.833, 15.809], [10.584, 7.915, 19.226], [3.789, 2.508, 18.71], [5.376, 8.11, 22.63], [10.621, 1.743, 22.921], [3.654, 1.499, 20.711], [10.385, 6.682, 20.786], [7.339, 8.094, 16.702], [6.685, 3.853, 17.561], [8.872, 10.833, 22.439], [7.342, 2.792, 19.226], [7.122, 5.62, 24.396], [1.859, 1.935, 18.92], [6.905, 4.433, 10.538], [10.72, 0.544, 17.099], [1.871, 10.835, 22.434], [10.469, 2.404, 18.417], [10.626, 8.431, 24.444], [5.407, 10.685, 20.337], [5.377, 9.58, 24.019], [1.871, 2.858, 22.627], [3.485, 7.86, 19.153], [1.771, 9.62, 18.452], [8.692, 1.366, 18.67], [3.62, 9.531, 20.265], [7.124, 6.993, 22.922], [5.374, 2.86, 22.629], [10.622, 6.994, 22.92], [7.123, 0.37, 24.397], [3.624, 0.372, 24.387], [6.995, 4.326, 20.432], [3.621, 3.182, 24.442], [5.621, 1.71, 18.97], [5.327, 5.568, 20.32], [5.296, 6.881, 18.686], [10.623, 3.181, 24.446], [7.017, 9.455, 20.427], [8.92, 6.627, 18.629], [10.725, 5.793, 16.183], [9.299, 3.777, 19.414], [5.484, 10.25, 15.907], [10.708, 8.41, 17.068], [1.041, 9.706, 17.078], [9.173, 7.458, 15.043], [8.641, 9.945, 15.466], [8.73, 7.471, 12.684], [4.293, 3.318, 16.903], [5.654, 3.837, 16.408], [5.436, 5.296, 15.919], [3.968, 8.55, 16.995], [10.726, 3.686, 17.023], [3.779, 0.533, 17.59], [6.809, 0.934, 14.514], [1.818, 6.978, 18.715], [10.565, 0.472, 14.652], [5.154, 3.979, 12.385], [5.658, 9.596, 18.376], [1.779, 9.796, 15.746], [4.724, 9.948, 17.161], [9.883, 4.735, 14.283], [8.068, 8.485, 15.426]]}, "notes_on_the_results": {"known_limit": "Where our DFT code holds a lanthanide's 4f shell in the core, it uses pslibrary's PAW files with an added f projector. That projector was set by agreement with VASP, so a repeat in VASP isn't wholly independent. "}, "run_times": ["melt and quench of 2 cells with the learned potential PET-MAD, 64 runs (168 atoms): 2,090 to 5,038 s each on 4 vCPUs (AMD EPYC, Intel Xeon).", "r²SCAN relaxation in our DFT code, 128 runs (168 atoms): 156 to 801 s each on 16 vCPUs (AMD EPYC, Intel Xeon).", "HSE06 single point in our DFT code, 4 runs (168 atoms): 459 to 855 s each on 16 vCPUs (AMD EPYC, Intel Xeon)."]}